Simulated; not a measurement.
{"formula": "Sc5NbCo6", "space_group": "Immm", "property": "magnetic ground state among collinear orders", "method": {"name": "r²SCAN", "program": "dft", "known_error": "On metals of V to Ni other than oxides and halides in our tests, it told rightly whether a magnet has a net moment or is an antiferromagnet in 82 of 96, made strong magnets' net moments 14% too large on average, and gave moments to 13 of 22 that have no magnetic order. Its competing phases and elements may have used any of our builds. Put on one zero, their energies agreed within 0.13 meV per atom in nine of ten, but about one magnetic run in fifty ended in another state."}, "notes": ["The moments are spins alone, and a site's is that within a sphere whose radius is about 0.4 of its atom's shortest bond.", "A label such as Sc1 counts that element's sites, in the structure's order.", "The polarisation is averaged over about 0.1 eV.", "Moments that are too large can reverse the polarisation's sign, as they do in iron.", "In our tests r²SCAN made most magnetic metals' net moments too large, a few by over half. A weak moment can be several times too large, and even a large one may not be real."], "caution": "Some of these results are doubtful; see the notes after them.", "values": {"magnetic_order": "ferromagnetic", "kind_of_order_is_decided_in_this_method": true, "net_moment_μB_per_formula_unit": 2.73, "magnetisation_T": 0.17, "site_moments_μB": {"Sc1": -0.3, "Sc2": -0.31, "Sc3": -0.34, "Nb": -0.37, "Co1": 1.22, "Co2": 1.19}, "spin_polarisation_at_fermi_level_percent": 40, "list_of_orders": [{"order": "parallel spins", "energy_meV_per_magnetic_atom": 0}, {"order": "spins opposed in half of the Co1–Co1 pairs at 2.91 Å, half of the Co2–Co2 pairs at 3.02 Å, none of the Co1–Co2 pairs at 3.07 Å and 1/3 at 4.50 Å", "energy_meV_per_magnetic_atom": 44}, {"order": "spins opposed in all of the Co1–Co1 pairs at 2.91 Å, all of the Co2–Co2 pairs at 3.02 Å, none of the Co1–Co2 pairs at 3.07 Å and 2/3 at 4.50 Å", "energy_meV_per_magnetic_atom": 49}]}, "structure": {"cell": {"a": 4.421, "b": 6.257, "c": 13.279}, "sites": [["Sc", "2a", 0, 0, 0], ["Sc", "4i", 0, 0, 0.3307], ["Sc", "4j", 0.5, 0, 0.1658], ["Nb", "2d", 0.5, 0, 0.5], ["Co", "4h", 0, 0.2329, 0.5], ["Co", "8l", 0, 0.2586, 0.1607]], "relaxed_in": "r²SCAN", "starting_structure": "a calculated one from the Alexandria database"}, "ground_state": {"method": "r²SCAN", "program": "dft", "energy_above_hull_meV_per_atom": 0}, "notes_on_the_results": {"notes": ["By their coarse meshes of k-points, the list's energies can be several meV off.", "The opposed moments on Sc and Nb are too small to count in the order's name, and over 0.5 μB they would make it ferrimagnetic.", "This is the lowest state found from 20 collinear starts. The list's distances and energies, per Co, are from rougher runs with fewer k-points, on the structure relaxed from parallel spins. With the two compared states relaxed and with the full k-points, the best other state (spins opposed in none of the Co1–Co1 pairs at 2.91 Å, none of Co2–Co2 at 3.02 Å, half of Co1–Co2 at 3.07 Å and 2/3 at 4.50 Å) lies 42 meV per Co higher. The list leaves out further states, from +49 up."]}}